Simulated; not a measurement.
{"formula": "GaAl3Sb4", "space_group": "P-43m", "property": "point defect", "of": {"defect": "Fe on Ga's site"}, "method": {"name": "r²SCAN+rVV10 supercell at one k-point, searched from several starting structures in PBEsol, corrected for its size, and set against HSE06's band edges", "program": "VASP 6.6.1, with our DFT code for the band edges and the permittivity, and pydefect 0.10.1 for the correction", "known_error": "Twenty-nine levels of Ti to Cu, nearly all in tetrahedral semiconductors, were 0.2 eV from measured ones on average, but both in gaps of over 3.5 eV were 0.8 too high; formation energies were 0.5 eV off for Schottky and Frenkel pairs, nearly all in halides, and a like calculation of neutral oxygen vacancies was 0.8 eV off."}, "notes": ["Charges from +3 to −3 were calculated, in a supercell of 48 atoms whose images lie 10.6 Å apart. There, at one mean-value k-point, away from Γ, VASP relaxed 31 defect structures with PBEsol, and then, with r²SCAN+rVV10, the best at each charge that the defect held. A relaxation stops, often at its first step in the second functional, once it is predicted to gain under 4 meV more in the first or 8 meV in the second, and that gain is counted. One that runs out of steps may have up to 50 meV left. The size correction (after Kumagai and Oba) uses a static permittivity of 12.5.", "Where Fe has a partly filled d or f shell, its levels are less sure, since r²SCAN misplaces such a shell.", "Only the nearest neighbours are listed, so longer bonds may be left out.", "The remaining notes are on the crystal's structure and ground state.", "Without spin–orbit coupling, a narrow gap in r²SCAN+rVV10 of a compound of Sb, Te, Hg or Tl can be too wide as well as too narrow.", "With spin–orbit coupling a gap in r²SCAN+rVV10 is usually too narrow, so it needn't be nearer the real one than the gap without."], "caution": "Some of these results are doubtful; see the notes after them.", "values": {"host_band_gap_eV": 1.12, "stable_charges": [0, -1], "transition_levels": [{"charges": "0/-1", "above_valence_band_eV": 0.52, "below_conduction_band_eV": 0.6}], "formation_energy_with_fermi_level_at_valence_band_top_eV": {"+1": 1.94, "0": 1.55, "-1": 2.07, "-2": 3.51}, "formation_energy_with_fermi_level_in_mid_gap_eV": 1.51, "growth_for_these_energies": {"favours_the_defect": "most", "chemical_potentials_from_elements_at_0_K_eV": {"Fe": -0.09, "Ga": -0.41}, "in_equilibrium_with": ["elemental Sb", "solid AlSb from the Materials Project", "solid Fe₃Al from our own calculations"]}, "unpaired_electrons": {"0": 5, "-1": 4}, "capture_of_a_carrier": {"charge_before": 0, "captures": "electron", "zero_phonon_line_eV": 0.6, "relaxation_energy_eV": 0.06, "mean_phonon_energy_meV": null, "huang_rhys_factor": null, "classical_barrier_to_nonradiative_capture_eV": null, "emission_peak_if_radiative_eV": 0.54, "emission_width_at_300_K_eV": 0.13}}, "structure": {"cell": {"a": 6.146}, "sites": [["Ga", "1a", 0, 0, 0], ["Al", "3c", 0, 0.5, 0.5], ["Sb", "4e", 0.2494, 0.2494, 0.2494]], "relaxed_in": "r²SCAN+rVV10", "starting_structure": "an ordered model of a disordered alloy, made by putting other elements into a structure from the Materials Project or the Crystallography Open Database and relaxing it with the learned potential PET-OMat"}, "ground_state": {"method": "r²SCAN+rVV10", "program": "our DFT code", "energy_above_hull_meV_per_atom": 2, "magnetic_order": "none"}, "notes_on_the_results": {"notes": ["Aligned by the mean electrostatic potential, HSE06's valence-band top lies 0.19 eV below r²SCAN+rVV10's, and its conduction-band bottom 0.18 eV above r²SCAN+rVV10's, whose gap is 0.75 eV with the supercell's settings. These values leave out spin–orbit coupling, which narrows the ground state's gap by 0.21 eV. Unless it is said below, a deep level stays put while those edges move, so its depth changes by that edge's shift.", "No positive state was found to be stable in the gap (though the crossing (+1/0) lies only 0.39 eV inside the valence band).", "At a charge of −1, with four unpaired electrons and 95% of the atoms' spin on one Fe, it has 4 Sb at 2.61 Å, where Ga had 4 Sb at 2.65 Å. At a charge of 0, with five unpaired electrons and 87% of the atoms' spin on one Fe, it has 4 Sb at 2.62 Å, where Ga had 4 Sb at 2.65 Å.", "These energies put the crystal 2 meV per atom above its competing phases of other formulas, which is within the functional's error, so it is taken as level with them, which narrows the chemical potentials' range or fixes them.", "At a charge of 0 the defect can capture an electron from the conduction-band bottom, which frees 0.60 eV. The atoms then move, by 1.0 amu^½ Å in mass-weighted distance, and give 0.06 eV to phonons, so the emission peaks at 0.54 eV. Of that relaxation, 0.02 eV is the correction for the cell's size, mostly for the ions' polarisation beyond it. The motion and its forces are only those within the cell. They relax too little within the cell for the phonons' energy to be told from noise, but by a classical estimate the band is 0.13 eV wide at half its height at 300 K. As it came, that energy is 33 meV, for a Huang–Rhys factor of 1.8, which is only for information. The two states' parabolas cross 1.2 eV up, which is the classical barrier to capture without light. Any error in HSE06's gap passes into these energies. This isn't the light of a transition within Fe's own d or f shells, which wasn't calculated. With so little relaxation the barrier can't be told from noise either. In our tests in GaN, this method's emission peaks were 0.15 to 0.9 eV too low.", "With the Fermi level at the valence-band top, the formation energy is 3.67 eV at a charge of +3 and 2.82 eV at +2. By these runs those charges are never stable, and in a larger cell the defect may not keep them."]}, "run_times": {"this_property": ["Our DFT code, r²SCAN single point, 2 runs (8 atoms): 5 s (54 k-points) and 8 s (256 k-points) on 4 vCPUs (AMD EPYC).", "Our DFT code, r²SCAN single point with band energies, 3 runs (8 atoms, 5×5×5 k-mesh): from 6 s (bands at 4 k-points) to 11 s (bands at 36 k-points) on 4 vCPUs (AMD EPYC), summing to 23 s.", "Our DFT code, HSE06 single point (8 atoms, 54 k-points): 17 s on 16 vCPUs (AMD EPYC).", "Our DFT code, r²SCAN DFPT Γ-point phonons, permittivity and Born charges with their ground state (8 atoms, 5×5×5 k-mesh, 7×7×7 k-mesh for the density and further k-points of its own for the field's response): 27 s on 16 vCPUs (AMD EPYC).", "pydefect, finite-size charge corrections, 36 runs: 2 to 3 s each on 4 vCPUs, summing to 82 s.", "Its runs, timed or not, include those on the perfect crystal, and any on an element, but not those behind its hull of competing phases."]}}